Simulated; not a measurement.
{"formula": "LiInBr4", "space_group": "C2/m", "property": "one free layer's structure and bands, and the energy to peel it off the crystal", "method": {"name": "r²SCAN+rVV10, with HSE06 for the gap that is marked so", "program": "dft", "known_error": "In our tests its exfoliation energies lay within the wide scatter of measurements for three crystals and 35% under the one measurement for a fourth, the gaps of 11 monolayers were on average a fifth narrower than tunnelling spectra give on a substrate (which itself narrows them), and the ionisation energies of three dichalcogenides were within 0.15 eV of the usual values on a substrate, so that with the narrow gaps their affinities came out 0.4 to 0.6 eV too large, while wide-gap BN's ionisation energy was 1.5 eV too small. Those tests were all without HSE06."}, "notes": ["X lies along the layer's a, and Y along its b.", "The layer's values leave out spin–orbit coupling.", "The shortest contact between the crystal's layers is Br–Br.", "The layer was relaxed with about 14 Å of vacuum between its images, keeping its symmetry, and wasn't tested for distortions or unstable vibrations. Its cell is converged to about 0.3% by its stress, with any steps made between relaxations in fixed cells.", "The space group and the ground state are the bulk crystal's, as are the sizes of the errors in the later notes, though their warnings about the method hold for the layer too.", "The remaining notes are on the crystal's structure and ground state.", "The gap of a halide in r²SCAN+rVV10 is typically 25 to 35% too narrow, by our tests."], "caution": "Some of these results are doubtful; see the notes after them.", "structure": {"free_layer": {"layer_group_in_its_standard_setting": "p2/m11", "cell": {"a": 3.919, "b": 6.664, "gamma": 90.0}, "columns": ["element", "x", "y", "height_Å"], "atoms": [["Li", 0.0, 0.0, 0.0], ["In", 0.5, 0.5, 0.0], ["Br", 0.0, 0.666, -1.581], ["Br", 0.5, 0.1779, -1.471], ["Br", 0.5, 0.8221, 1.471], ["Br", 0.0, 0.334, 1.581]], "relaxed_in": "r²SCAN+rVV10"}, "bulk_crystal": {"cell": {"a": 14.261, "b": 3.919, "c": 6.664, "beta": 118.71}, "sites": [["Li", "2a", 0, 0, 0], ["In", "2d", 0, 0.5, 0.5], ["Br", "4i", 0.1268, 0, 0.4642], ["Br", "4i", 0.3828, 0, 0.0577]], "relaxed_in": "r²SCAN+rVV10", "starting_structure": "a calculated one from the Alexandria database"}}, "values": {"exfoliation_energy_meV_per_Å2": 11.7, "exfoliation_energy_meV_per_atom": 51, "layer_band_gap_eV": 3.09, "layer_gap_is_direct": null, "layer_least_direct_gap_eV": 3.15, "layer_least_direct_gap_at": "Γ", "layer_band_gap_hse06_eV": 3.77, "layer_ionisation_energy_eV": 7.54, "layer_electron_affinity_eV": 4.45, "layer_magnetic_order": "none", "layer_thickness_between_outermost_nuclei_Å": 3.16, "layer_strain_when_freed_percent": 0.0, "layer_spacing_in_the_crystal_Å": 6.25, "shortest_contact_between_layers_Å": 3.85}, "ground_state": {"method": "r²SCAN+rVV10", "program": "dft", "energy_above_hull_meV_per_atom": 2, "magnetic_order": "none"}, "notes_on_the_results": {"notes": ["The layer's gap comes out indirect, with its valence top at a point 0.4 of the way from Γ to Y and its conduction bottom at S, but by under 0.1 eV, too little for the method to settle.", "In HSE06, by the DFT code, at the same positions and without spin–orbit coupling, the layer's gap is 3.77 eV, direct or nearly so. The crystal's gap in HSE06 is 3.36 eV."]}, "run_times": {"this_property": ["r²SCAN+rVV10 single point, 9 runs (6 atoms): from 7 s to 16 s (both of those: 120 k-points) on 4 vCPUs (Intel Xeon), summing to 84 s.", "r²SCAN+rVV10 relaxation in a fixed cell, 3 runs (6 atoms, 24 k-points, cell with vacuum, 4 steps): 14 to 25 s each on 4 vCPUs (Intel Xeon), summing to 63 s.", "r²SCAN+rVV10 single point with band energies, 2 runs (6 atoms, 24 k-points, cell with vacuum): 7 s (bands at 52 k-points) and 11 s (bands at 70 k-points) on 16 vCPUs (Intel Xeon).", "r²SCAN+rVV10 single point with band energies (6 atoms, 24 k-points, bands at 26 k-points, cell with vacuum): 13 s on 4 vCPUs (Intel Xeon).", "HSE06 single point with band energies, 2 runs (6 atoms): 14 s (15 k-points, bands at 5 k-points, cell with vacuum) and 19 s (72 k-points, bands at 3 k-points) on 16 vCPUs (Intel Xeon).", "Together these used 24 vCPU-minutes."]}}